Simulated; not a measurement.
{"formula": "AgPSe4", "space_group": "C2/c", "property": "Bader charges", "method": {"name": "r²SCAN+rVV10, with Bader's analysis of the density", "program": "our DFT code", "known_error": "In our tests on over 100 crystals, our DFT code's and VASP's mean charges of an element differed by 0.01 e in the median, and by about 0.3 e at most, in perchlorates, where our DFT code's match a calculation with all the electrons."}, "notes": ["Sites are numbered by element in the order of the structure's list, and are given only where an element's atoms differ by 0.05 e or more.", "A Bader charge is not an oxidation state: in a salt it's usually smaller, and in an alloy it also counts how the atoms share the space.", "Our own script averages the atoms' charges, and gives any maximum of the density on a bond between two like atoms of a non-metal or metalloid to those atoms.", "The remaining notes are on the crystal's structure and ground state.", "r²SCAN+rVV10 puts Cu's and Ag's filled d levels too high, so such a compound's gap is typically 0.6 to 1.1 eV too narrow, and can close."], "values": {"mean_charges_e": {"Ag": 0.35, "P": 0.51, "Se": -0.22}, "charges_of_unlike_sites_e": {"Se1": -0.13, "Se2": -0.3}, "mean_basin_volumes_Å3": {"Ag": 22.6, "P": 15.2, "Se": 30.8}}, "structure": {"cell": {"a": 7.365, "b": 17.602, "c": 5.773, "beta": 117.87}, "sites": [["Ag", "4e", 0, 0.1703, 0.25], ["P", "4e", 0, 0.6317, 0.25], ["Se", "8f", 0.1766, 0.2889, 0.1037], ["Se", "8f", 0.2039, 0.4288, 0.6475]], "relaxed_in": "r²SCAN+rVV10", "starting_structure": "a calculated one from the Alexandria database"}, "ground_state": {"method": "r²SCAN+rVV10", "program": "our DFT code", "energy_above_hull_meV_per_atom": 99, "magnetic_order": "none"}, "notes_on_the_results": {"notes": ["The basins leave out 3% of the cell, where the density is under 0.001 electrons per bohr³."]}, "run_times": {"this_property": ["Our DFT code, r²SCAN+rVV10 single point with Bader charges (12 atoms, 135 k-points): 17 s on 16 vCPUs (AMD EPYC)."]}}